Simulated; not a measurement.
{"formula": "Sc4MgZn3", "space_group": "R-3m", "property": "Bader charges", "method": {"name": "r²SCAN, with Bader's analysis of the density", "program": "our DFT code", "known_error": "In our tests on over 100 crystals, our DFT code's and VASP's mean charges of an element differed by 0.01 e in the median, and by about 0.3 e at most, in perchlorates, where our DFT code's match a calculation with all the electrons."}, "notes": ["Sites are numbered by element in the order of the structure's list, and are given only where an element's atoms differ by 0.05 e or more.", "A Bader charge is not an oxidation state: in a salt it's usually smaller, and in an alloy it also counts how the atoms share the space.", "Our own script averages the atoms' charges, and gives any maximum of the density on a bond between two like atoms of a non-metal or metalloid to those atoms.", "Electrons between the atoms, as in an electride, count as an atom's unless the density has a maximum there."], "values": {"mean_charges_e": {"Sc": 1.36, "Mg": 1.01, "Zn": -2.14}, "charges_of_unlike_sites_e": {"Sc1": 1.4, "Sc2": 1.31, "Zn1": -1.69, "Zn2": -2.37}, "mean_basin_volumes_Å3": {"Sc": 13.3, "Mg": 10.2, "Zn": 30.8}}, "structure": {"cell": {"a": 4.792, "c": 23.492}, "sites": [["Sc", "6c", 0, 0, 0.1305], ["Sc", "6c", 0, 0, 0.3814], ["Mg", "3a", 0, 0, 0], ["Zn", "3b", 0, 0, 0.5], ["Zn", "6c", 0, 0, 0.2569]], "relaxed_in": "r²SCAN", "starting_structure": "a calculated one from the Alexandria database"}, "ground_state": {"method": "r²SCAN", "program": "our DFT code", "energy_above_hull_meV_per_atom": 12, "magnetic_order": "none"}, "notes_on_the_results": {"notes": ["The remaining notes are on the crystal's structure and ground state.", "Another structure of this formula, one built by analogy with a form of Sc₄CoZn₃, in space group P4/mmm, lies 7 meV per atom below the crystal."]}, "run_times": {"this_property": ["Our DFT code, r²SCAN single point with Bader charges (8 atoms, 784 k-points): 36 s on 4 vCPUs (Intel Xeon)."]}}